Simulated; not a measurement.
{"formula": "MgMnAlS4", "space_group": "Imma", "property": "magnetocrystalline anisotropy and orbital moments", "method": {"name": "r²SCAN with spin–orbit coupling, in the projected form, by second variation, summed by tetrahedra, without the spins' canting", "program": "dft", "known_error": "On 20 ferromagnetic metals in our tests, given their measured structures and orders, it had the measured easy direction for 16 and the anisotropy constant within a factor of two for 10, but another order can reverse its sign. r²SCAN has no unique form for spins that can tilt. On 60 random magnets with small cells, in the DFT code but with smearing, older PAW data and coarser k-meshes, the spin–orbit part in its multicollinear form, which we trust less, differed from the projected form's by a median of 21%, and had the other sign for 6."}, "notes": ["The anisotropy field is 2K/M, the magnetic hardness is √(K/μ₀M²), and the bound on the energy product is for a coercivity as large as that field.", "The anisotropy is for 0 K, and includes the dipolar energy.", "An element's sites are numbered as they come in the structure.", "The remaining notes are on the crystal's structure and ground state.", "Without a U, r²SCAN can turn an insulating sulfide or selenide with moments into a metal, as r²SCAN did GaV₄S₈ in our tests, though most such metals had no gap in HSE06 either.", "r²SCAN can give a metal moments that are too large, or that the real one lacks, and can choose the wrong order."], "structure": {"cell": {"a": 7.294, "b": 7.341, "c": 10.008}, "sites": [["Mg", "4e", 0, 0.25, 0.6261], ["Mn", "4a", 0, 0, 0], ["Al", "4c", 0.25, 0.25, 0.25], ["S", "8h", 0, 0.0277, 0.241], ["S", "8i", 0.2292, 0.25, 0.0119]], "relaxed_in": "r²SCAN", "starting_structure": "a calculated one from the Materials Project"}, "values": {"anisotropy_constant_MJ_per_m3": 0.066, "anisotropy_energy_meV_per_magnetic_atom": 0.055, "easy_axis": "b", "hard_axis": "c", "direction_is_clear_of_the_k_point_error": true, "anisotropy_field_T": 0.48, "magnetic_hardness_parameter": 0.83, "bound_on_the_energy_product_kJ_per_m3": 24, "spin_magnetisation_T": 0.35}, "ground_state": {"method": "r²SCAN", "program": "dft", "energy_above_hull_meV_per_atom": 42, "magnetic_order": "ferromagnetic"}, "notes_on_the_results": {"notes": ["Spin–orbit coupling is added to the collinear state by second variation. In r²SCAN the spin moments within atomic spheres are Mn 3.79, S1 −0.04 μB.", "The easiest direction is b. Spins along a cost 0.055 meV per magnetic atom more, and along c, the hardest, 0.201. The barrier between the first two is K = 0.066 MJ/m³, to within about 0.001 from the k-points and how they are summed.", "In meV per magnetic atom, the energy along a less that along b is made of +0.009 from spin–orbit coupling in second variation with smearing, +0.001 from removing the smearing and +0.045 from the dipolar fields between the atoms (without a sample's shape). Half the change in each element's spin–orbit energy is Mg +0.000, Mn −0.001, Al +0.000, S +0.009. That splits what two elements cause together equally between them, and would add up to the first part if second order were exact.", "Orbital moments projected on orthogonalised (Löwdin) atomic orbitals are all under 0.002 μB.", "The dipolar part is summed over the spin density of the run without spin–orbit coupling. It leaves out each atom's field on itself, taking an atom to be all the points that lie nearest to it. With touching spheres as the atoms, it would be +0.043 meV per magnetic atom, in place of +0.045.", "In its projected form, r²SCAN sees the spin density only along the direction that is being tested, so a tilt of the spins away from that direction has no exchange field. Symmetry lets the spins cant when they lie along some of these directions. The projected form leaves out the energy of that canting, which can exceed the whole anisotropy, and reverse its sign.", "The finest k-mesh has 1,536 points. The directions' energies are summed on it by tetrahedra, which have no smearing but converge more slowly with the k-mesh. The density, the spin and orbital moments and the elements' shares have a Gaussian smearing of 0.1 eV. The PAW data and the cutoff, of 528 eV, are the defaults of the DFT code."]}, "run_times": {"this_property": ["r²SCAN single point (14 atoms, 192 k-points, spin-polarised): 40 s on 4 vCPUs (Intel Xeon).", "NumPy and SciPy, dipolar sum over the spin density: 14 s on 4 vCPUs (Intel Xeon).", "r²SCAN single point with force-theorem magnetic anisotropy, continued from the converged state, 2 runs (14 atoms, 192 k-points, spin-polarised): 1.8 min and 5.3 min (1,536-point k-mesh for the non-self-consistent bands) on 4 vCPUs (Intel Xeon).", "Together these used 32 vCPU-minutes."]}}